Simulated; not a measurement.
{"formula": "Mg4CdTe5", "space_group": "P3m1", "property": "orbital make-up of the electronic states", "method": {"name": "r²SCAN+rVV10, with Löwdin's projections of the states", "program": "our DFT code", "known_error": "In our tests on 61 crystals, our DFT code and VASP agreed within 0.05 eV on a centre and 1 point on a share nine times in ten, but another choice of orbitals often changes a share by 10 to 60% of itself, and typically moves a centre by 0.1 eV, or by 0.3 for an early metal's d and 0.7 for a metal's p."}, "notes": ["Our DFT code projects the states on free atoms' orbitals, made orthogonal by Löwdin's method, and our own script averages over energy, so counts and shares are approximate.", "A shell's centre is the mean energy of the middle 80% of its filled states, over all its element's atoms, and its marks are the means around their 10% and 90% points. Its count includes its share of the bonds, so a formally empty shell has one too.", "In our tests against measurement (in arXiv:1505.05245 and arXiv:2007.11150), r²SCAN put the d states of Zn and Cd 1.6 to 3.2 eV too high.", "Energies are from the valence-band top, and states are counted down to −17 eV. A shell may have gaps between its marks, so its centre is a mean and needn't be a level. Weight in a distant band can pull a mark far out, and the centre too.", "The shares of the highest filled and the lowest empty state are means over any states that are degenerate with them. Those within 0.3 eV can differ, since a flatter band nearby can outweigh that state.", "These states are calculated without spin–orbit coupling, which would split Te 5p.", "The remaining notes are on the crystal's structure and ground state.", "The gap in r²SCAN+rVV10 is typically 20 to 30% too narrow, by our tests.", "With spin–orbit coupling a gap in r²SCAN+rVV10 is usually too narrow, so it needn't be nearer the real one than the gap without."], "caution": "Some of these results are doubtful; see the notes after them.", "values": {"filled_shells": {"Cd 4d": {"electrons_per_atom": 10.0, "centre_eV": -8.06, "lower_mark_eV": -8.3, "upper_mark_eV": -7.8}, "Te 5s": {"electrons_per_atom": 1.9, "centre_eV": -10.38, "lower_mark_eV": -10.7, "upper_mark_eV": -9.2}, "Te 5p": {"electrons_per_atom": 5.3, "centre_eV": -1.79, "lower_mark_eV": -3.4, "upper_mark_eV": -0.8}}, "shares_within_0.3_eV_of_the_valence_band_top_percent": {"Te 5p": 94, "Cd 4d": 3, "the rest": 3}, "shares_within_0.3_eV_of_the_conduction_band_bottom_percent": {"Te 5s": 19, "Te 5p": 17, "the rest": 64}, "shares_of_the_highest_filled_state_percent": {"Te 5p": 95, "Cd 4d": 3, "the rest": 2}, "shares_of_the_lowest_empty_state_percent": {"Te 5s": 21, "Te 5p": 12, "the rest": 67}}, "structure": {"cell": {"a": 4.57, "c": 37.234}, "sites": [["Mg", "1a", 0, 0, 0], ["Mg", "1a", 0, 0, 0.199], ["Mg", "1a", 0, 0, 0.3981], ["Mg", "1a", 0, 0, 0.5997], ["Mg", "1a", 0, 0, 0.8012], ["Mg", "1b", "1/3", "2/3", 0.0995], ["Mg", "1b", "1/3", "2/3", 0.2986], ["Mg", "1b", "1/3", "2/3", 0.9005], ["Cd", "1b", "1/3", "2/3", 0.498], ["Cd", "1b", "1/3", "2/3", 0.6995], ["Te", "1a", 0, 0, 0.124], ["Te", "1a", 0, 0, 0.323], ["Te", "1a", 0, 0, 0.5247], ["Te", "1a", 0, 0, 0.7261], ["Te", "1a", 0, 0, 0.925], ["Te", "1b", "1/3", "2/3", 0.0245], ["Te", "1b", "1/3", "2/3", 0.2235], ["Te", "1b", "1/3", "2/3", 0.4221], ["Te", "1b", "1/3", "2/3", 0.6236], ["Te", "1b", "1/3", "2/3", 0.8254]], "relaxed_in": "r²SCAN+rVV10", "starting_structure": "a calculated one from the Alexandria database"}, "ground_state": {"method": "r²SCAN+rVV10", "program": "our DFT code", "energy_above_hull_meV_per_atom": 1, "magnetic_order": "none"}, "notes_on_the_results": {"notes": ["The rest of the states lies in shells that aren't named, such as most elements' outer s, or in no orbital, as between the atoms. At the conduction-band bottom it is so large that the named shells are a poor description. Most metals' empty p shells aren't projected on, so their neighbours' counts and shares take in part of that weight.", "The remaining notes are on the crystal's structure and ground state.", "The ground state's band edges weren't searched for again with spin–orbit coupling, so its gap with that may be too wide."]}, "run_times": {"this_property": ["Our DFT code, r²SCAN+rVV10 single point with density of states (20 atoms, 147 k-points, 588-point k-mesh for the density of states): 1.9 min on 16 vCPUs (AMD EPYC)."]}}